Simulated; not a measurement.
{"material": "amorphous Sc₀.₈Nb₀.₂O₁.₇ on 4H-SiC", "family": "amorphous insulators on GaN and silicon carbide", "design": {"channel": "4H-SiC", "host": "Sc", "guest": "Nb", "share": 0.2, "nitrogen": 0}, "what": "one cell of amorphous Sc₀.₈Nb₀.₂O₁.₇", "formula": "Nb8Sc32O68", "method": "Quenched from the melt with the learned potential PET-MAD, which also gave the vibrations, and relaxed with its cell in r²SCAN (our DFT code). The gap with vibrations is from one snapshot, so its difference from the gap at rest is noisy. A gap is at Γ. It passes over one filled level for every 20 anions, and up to as many empty ones that are spread over fewer than ten atoms. Our DFT code is version 0.2.0, and VASP is version 6.6.1, in our patched build r10. PET-MAD gives forces in two ways, as the gradient of its energy and by a quicker direct prediction, which needn't agree with it. This cell was quenched with the gradient, and the glasses in the method's own check against measurements with the direct forces. The optical permittivity is from r²SCAN in VASP.", "check_against_measurements": {"summary": "Barriers for holes were compared with 18 photoemission values from three groups, mostly of simple oxides on GaN. A change of insulator within one group's values was 0.63 eV off, against 1.03 eV for predicting no change, but among the metal oxides alone it was hardly better than predicting no change. Barriers for electrons failed the same check (1.6 eV off, no better than no change), and oxynitrides, the interface's own dipole and the other properties are unchecked.", "properties": {"barrier for holes": {"bar": "missed, with an error in a change of 0.63 eV, where 0.5 was allowed and predicting no change gives 1.03", "least_change_taken_as_resolved": "0.65 eV"}}, "failed": {"barrier for electrons": "an error in a change of 1.63 eV, against a bar of 0.50 and 1.60 for predicting no change"}}, "known_limit": "Against 12 measured cases on GaN and SiC, ten of this method's conduction edges were within about 0.8 eV, as often high as low. MgO's was about 3 eV too low, and that of an oxide of Al and Ti 1.5 eV too high. So a change in the barrier for electrons between insulators was no better than predicting none.", "caveats": ["By our own rule, a cell is partly crystallised if its cations' strongest Bragg peak is over half a perfect crystal's. Glassy ones have 0.15 to 0.4 of it, and some lie between.", "The hybrid's gaps of these glasses can miss those of real films by about 2 eV either way. Silica's is 9.9 eV against a measured 8.9 (Afanas'ev and Stesmans, 2000), and MgO's barriers on GaN are 2.3 eV for holes and 0.1 for electrons, against a measured 1.2 and 2.8 (Supardan and colleagues, 2019)."], "quench_ps": 14.7, "partly_crystallised": false, "density_g_cm3": 4.0, "optical_permittivity_zz": 4.354, "gap_ev": {"r2scan": 3.749, "hse06": 4.823, "dielectric_dependent_pbe0": 5.407, "dielectric_dependent_pbe0_with_vibrations": 5.046}, "cations": {"Nb": {"anions_around": 5.625, "median_bond_angstrom": 1.954}, "Sc": {"anions_around": 6.188, "median_bond_angstrom": 2.123}}, "largest_force_left_ev_angstrom": 0.05, "structure_from_learned_potential": {"lattice_angstrom": [[11.092, 0.0, 0.0], [0.0, 11.092, 0.0], [0.0, 0.0, 11.092]], "sites_fractional": [["O", 0.4704, 0.871, 0.9456], ["O", 0.206, 0.3883, 0.9592], ["O", 0.6816, 0.5863, 0.5013], ["O", 0.1428, 0.9534, 0.6028], ["O", 0.4347, 0.4933, 0.8277], ["O", 0.463, 0.5203, 0.5559], ["Sc", 0.0885, 0.2318, 0.2743], ["Sc", 0.3686, 0.691, 0.1109], ["Sc", 0.7752, 0.4327, 0.606], ["O", 0.3496, 0.0963, 0.5379], ["Sc", 0.8121, 0.2264, 0.3363], ["O", 0.4305, 0.4612, 0.2833], ["O", 0.6736, 0.4376, 0.7756], ["Sc", 0.8831, 0.6785, 0.0073], ["Sc", 0.0588, 0.1604, 0.9578], ["O", 0.9733, 0.145, 0.4096], ["Sc", 0.5793, 0.1741, 0.1036], ["Sc", 0.3945, 0.9187, 0.54], ["O", 0.6672, 0.5282, 0.2588], ["O", 0.305, 0.6826, 0.9237], ["Nb", 0.8332, 0.9388, 0.2257], ["Sc", 0.5576, 0.8944, 0.3286], ["Sc", 0.3066, 0.2346, 0.025], ["O", 0.687, 0.4422, 0.0179], ["O", 0.3398, 0.7469, 0.6242], ["O", 0.9311, 0.6397, 0.3734], ["Sc", 0.059, 0.7177, 0.2635], ["O", 0.9544, 0.3775, 0.5889], ["O", 0.6123, 0.3383, 0.5769], ["O", 0.3867, 0.1503, 0.1956], ["Nb", 0.1528, 0.7777, 0.9653], ["O", 0.6666, 0.0592, 0.7068], ["O", 0.2932, 0.3532, 0.6878], ["O", 0.9482, 0.5735, 0.1435], ["Sc", 0.4003, 0.9715, 0.1206], ["O", 0.7431, 0.8975, 0.3613], ["Nb", 0.2622, 0.4685, 0.303], ["O", 0.0331, 0.7271, 0.6273], ["O", 0.9551, 0.3039, 0.9823], ["Nb", 0.572, 0.4448, 0.1409], ["O", 0.4952, 0.7658, 0.4484], ["O", 0.8397, 0.5949, 0.662], ["O", 0.4904, 0.7987, 0.1793], ["Sc", 0.8002, 0.3609, 0.8979], ["Sc", 0.2572, 0.5007, 0.8363], ["Sc", 0.592, 0.5523, 0.8887], ["Nb", 0.3459, 0.1456, 0.3655], ["O", 0.5925, 0.994, 0.1586], ["O", 0.7717, 0.3885, 0.4202], ["O", 0.143, 0.8712, 0.8268], ["Sc", 0.144, 0.3838, 0.5809], ["O", 0.1848, 0.0805, 0.3379], ["Sc", 0.5209, 0.0393, 0.8339], ["Sc", 0.4797, 0.3799, 0.6983], ["O", 0.8993, 0.0173, 0.6938], ["O", 0.2353, 0.3022, 0.3865], ["O", 0.1526, 0.7901, 0.4059], ["O", 0.4694, 0.326, 0.0634], ["O", 0.6405, 0.2944, 0.2308], ["O", 0.2603, 0.8479, 0.0824], ["O", 0.8169, 0.0994, 0.196], ["O", 0.7022, 0.6934, 0.9423], ["Sc", 0.1917, 0.6804, 0.5461], ["Nb", 0.7912, 0.088, 0.8408], ["O", 0.1604, 0.3985, 0.1913], ["O", 0.9252, 0.0404, 0.9299], ["O", 0.2326, 0.6239, 0.2194], ["O", 0.4844, 0.2418, 0.4115], ["O", 0.1919, 0.5245, 0.4492], ["Sc", 0.8502, 0.498, 0.2876], ["O", 0.8419, 0.2355, 0.7609], ["Nb", 0.0178, 0.8897, 0.6886], ["Sc", 0.751, 0.9735, 0.5494], ["O", 0.7916, 0.8199, 0.1148], ["O", 0.935, 0.3369, 0.2563], ["Sc", 0.0747, 0.9663, 0.4222], ["O", 0.9881, 0.899, 0.2726], ["O", 0.4416, 0.1004, 0.9876], ["O", 0.6936, 0.181, 0.9472], ["O", 0.414, 0.9505, 0.7215], ["Sc", 0.2768, 0.1685, 0.7038], ["O", 0.5662, 0.9846, 0.4987], ["O", 0.9242, 0.8871, 0.5219], ["Sc", 0.5664, 0.1588, 0.5679], ["O", 0.3945, 0.9714, 0.3378], ["Sc", 0.5861, 0.4063, 0.4081], ["O", 0.5564, 0.6963, 0.7477], ["O", 0.1147, 0.2076, 0.6271], ["O", 0.0277, 0.7846, 0.0762], ["O", 0.4698, 0.1967, 0.731], ["O", 0.693, 0.9336, 0.8886], ["Sc", 0.9859, 0.6, 0.7629], ["Sc", 0.3981, 0.7874, 0.7977], ["Sc", 0.853, 0.7082, 0.5216], ["Sc", 0.0447, 0.4478, 0.0371], ["O", 0.8964, 0.5178, 0.9033], ["Nb", 0.5483, 0.6623, 0.5689], ["O", 0.145, 0.5368, 0.6909], ["O", 0.4979, 0.5789, 0.0571], ["O", 0.0948, 0.615, 0.9266], ["O", 0.147, 0.1714, 0.1088], ["O", 0.7564, 0.1492, 0.5005], ["Sc", 0.7332, 0.783, 0.7858], ["Sc", 0.9397, 0.1964, 0.592], ["O", 0.2205, 0.1536, 0.8746], ["Sc", 0.6213, 0.8374, 0.039], ["O", 0.7112, 0.8002, 0.606], ["O", 0.9142, 0.7741, 0.8247]]}, "structure_after_r2scan": {"lattice_angstrom": [[10.984, 0.029, 0.029], [0.029, 11.115, 0.184], [0.029, 0.184, 11.121]], "sites_fractional": [["O", 0.4801, 0.8564, 0.9349], ["O", 0.2057, 0.3897, 0.9625], ["O", 0.6881, 0.5878, 0.4945], ["O", 0.1497, 0.9455, 0.5904], ["O", 0.438, 0.5012, 0.8277], ["O", 0.472, 0.5212, 0.5614], ["Sc", 0.0841, 0.2326, 0.2744], ["Sc", 0.3686, 0.6938, 0.1057], ["Sc", 0.7855, 0.4084, 0.6053], ["O", 0.3562, 0.1031, 0.5408], ["Sc", 0.8036, 0.2254, 0.3331], ["O", 0.4272, 0.4592, 0.2791], ["O", 0.6712, 0.4442, 0.7732], ["Sc", 0.8812, 0.6811, 0.0041], ["Sc", 0.0648, 0.1676, 0.9562], ["O", 0.969, 0.1378, 0.4044], ["Sc", 0.5944, 0.1674, 0.0996], ["Sc", 0.3835, 0.9208, 0.5469], ["O", 0.6621, 0.523, 0.2591], ["O", 0.2977, 0.6823, 0.9253], ["Nb", 0.8244, 0.94, 0.2229], ["Sc", 0.5548, 0.8938, 0.3382], ["Sc", 0.3113, 0.235, 0.03], ["O", 0.6895, 0.448, 0.0163], ["O", 0.3298, 0.7498, 0.6273], ["O", 0.929, 0.6384, 0.3703], ["Sc", 0.0513, 0.7182, 0.2575], ["O", 0.9654, 0.3613, 0.5624], ["O", 0.613, 0.3341, 0.5803], ["O", 0.3841, 0.1574, 0.2009], ["Nb", 0.1505, 0.7838, 0.9649], ["O", 0.677, 0.0126, 0.7184], ["O", 0.3021, 0.3512, 0.6956], ["O", 0.9456, 0.5752, 0.1429], ["Sc", 0.3923, 0.9756, 0.1437], ["O", 0.7414, 0.8987, 0.3647], ["Nb", 0.2582, 0.4722, 0.2997], ["O", 0.035, 0.7262, 0.6251], ["O", 0.9574, 0.3087, 0.9713], ["Nb", 0.5727, 0.4398, 0.1388], ["O", 0.4911, 0.7646, 0.4565], ["O", 0.8617, 0.5648, 0.6468], ["O", 0.4806, 0.8026, 0.1862], ["Sc", 0.7966, 0.3639, 0.8941], ["Sc", 0.2605, 0.496, 0.8324], ["Sc", 0.5957, 0.5627, 0.8879], ["Nb", 0.3443, 0.1547, 0.3693], ["O", 0.5939, 0.9907, 0.1713], ["O", 0.7665, 0.3834, 0.4189], ["O", 0.1375, 0.877, 0.8238], ["Sc", 0.1492, 0.3798, 0.5826], ["O", 0.1855, 0.0828, 0.3405], ["Sc", 0.5162, 0.0299, 0.8444], ["Sc", 0.4919, 0.3792, 0.7087], ["O", 0.9091, 0.0242, 0.691], ["O", 0.2341, 0.3018, 0.3878], ["O", 0.1491, 0.7847, 0.3979], ["O", 0.475, 0.3234, 0.0572], ["O", 0.6456, 0.2898, 0.2217], ["O", 0.2611, 0.8549, 0.0772], ["O", 0.8092, 0.1018, 0.1889], ["O", 0.7025, 0.7069, 0.9384], ["Sc", 0.191, 0.6777, 0.5426], ["Nb", 0.7937, 0.0914, 0.8379], ["O", 0.1536, 0.4008, 0.1942], ["O", 0.9293, 0.0499, 0.9253], ["O", 0.2282, 0.6255, 0.2126], ["O", 0.4886, 0.2469, 0.4108], ["O", 0.1979, 0.5225, 0.4498], ["Sc", 0.8469, 0.4971, 0.2886], ["O", 0.8314, 0.243, 0.7444], ["Nb", 0.0187, 0.8893, 0.6828], ["Sc", 0.7509, 0.9678, 0.5446], ["O", 0.7882, 0.8114, 0.125], ["O", 0.9278, 0.3355, 0.2512], ["Sc", 0.0743, 0.9592, 0.4146], ["O", 0.9822, 0.9008, 0.267], ["O", 0.4469, 0.0913, 1.0], ["O", 0.7003, 0.1942, 0.9408], ["O", 0.4008, 0.9546, 0.7271], ["Sc", 0.2873, 0.1659, 0.711], ["O", 0.5631, 0.9805, 0.5054], ["O", 0.9245, 0.8871, 0.5211], ["Sc", 0.5617, 0.1583, 0.5625], ["O", 0.3918, 0.9753, 0.3437], ["Sc", 0.5814, 0.4193, 0.4172], ["O", 0.5557, 0.7047, 0.7472], ["O", 0.1239, 0.2019, 0.6346], ["O", 0.0222, 0.792, 0.0726], ["O", 0.4836, 0.1889, 0.7358], ["O", 0.6944, 0.9557, 0.9239], ["Sc", 0.9847, 0.604, 0.7637], ["Sc", 0.3918, 0.7842, 0.7964], ["Sc", 0.8581, 0.6985, 0.5241], ["Sc", 0.0412, 0.4503, 0.0371], ["O", 0.8902, 0.5238, 0.9038], ["Nb", 0.5602, 0.6637, 0.5723], ["O", 0.1411, 0.53, 0.6927], ["O", 0.5016, 0.5836, 0.0565], ["O", 0.0831, 0.6252, 0.9303], ["O", 0.1453, 0.1744, 0.1109], ["O", 0.7495, 0.1441, 0.5018], ["Sc", 0.7159, 0.8172, 0.7892], ["Sc", 0.9514, 0.1854, 0.5837], ["O", 0.2318, 0.1557, 0.8821], ["Sc", 0.6182, 0.8344, 0.05], ["O", 0.7155, 0.7886, 0.6063], ["O", 0.9021, 0.7841, 0.8061]]}, "run_times": ["r²SCAN and HSE06 on the channel's crystal in our DFT code (8 atoms): 8 s on 16 vCPUs (Intel Xeon).", "melt and quench of the insulator on the channel with PET-MAD, 10 runs (277 atoms): 581 to 1,814 s each on 16 vCPUs (AMD EPYC, Intel Xeon).", "r²SCAN relaxation of the stack in our DFT code, 10 runs (373 atoms): 187 to 442 s each on 16 vCPUs (Intel Xeon).", "melt, quench and vibrations of the glass with PET-MAD, on its energy's gradient, 6 runs (108 atoms): 3,341 to 3,578 s each on 4 vCPUs (AMD EPYC).", "r²SCAN relaxation of the glass in our DFT code, 6 runs (108 atoms): 97 to 418 s each on 16 vCPUs (AMD EPYC, Intel Xeon).", "levels of the glass in our DFT code, once with HSE06 and twice with dielectric-dependent PBE0, 6 runs (108 atoms): 257 to 333 s each on 16 vCPUs (AMD EPYC)."]}